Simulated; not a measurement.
{"formula": "Ca10Si6F", "space_group": "I-42m", "property": "electric field gradients and quadrupole couplings", "method": {"name": "r²SCAN", "program": "dft", "known_error": "In our tests on 74 crystals, none a known magnet or with a U, 83 quadrupole couplings lay typically 10% from the measured ones, but small ones can be far off, and in four salts with nearly degenerate d orbitals Fe's Mössbauer splittings were mostly 1.6 to 3 times too large."}, "notes": ["The gradients are for atoms at rest. Vzz is the tensor's principal value of largest size. A coupling is the size of eQVzz/h, for the isotope's tabulated quadrupole moment Q (Stone, IAEA, INDC(NDS)-0833, 2021). A site's number counts its element's sites in the structure's order.", "The gradients are those of the magnetic state, whose order, uneven filling of the orbitals or slight distortion can give a site a gradient or an asymmetry that the structure's symmetry forbids. Where it makes a site's atoms differ, the largest is given. An NQR line leaves out the hyperfine field of that order, which would split it."], "caution": "The crystal's structure or ground state is in some doubt; see the notes after the results.", "values": {"sites": {"Ca1": {"Vzz_1e21_V_per_m2": 3.46, "asymmetry": 0.0, "Vzz_axis": "along c", "isotope": "43Ca", "quadrupole_coupling_size_MHz": 3.42, "highest_NQR_line_MHz": 0.732}, "Ca2": {"Vzz_1e21_V_per_m2": 0.64, "asymmetry": 0.63, "Vzz_axis": "at 80° to its shortest bond (to F)", "isotope": "43Ca", "quadrupole_coupling_size_MHz": 0.634, "highest_NQR_line_MHz": 0.13}, "Ca3": {"Vzz_1e21_V_per_m2": 2.29, "asymmetry": 0.22, "Vzz_axis": "towards a neighbouring Si", "isotope": "43Ca", "quadrupole_coupling_size_MHz": 2.26, "highest_NQR_line_MHz": 0.481}, "Si1": {"Vzz_1e21_V_per_m2": -2.24, "asymmetry": 0.22}, "Si2": {"Vzz_1e21_V_per_m2": 2.39, "asymmetry": 0.33}, "F": {"Vzz_1e21_V_per_m2": 1.02, "asymmetry": 0.0}}}, "structure": {"cell": {"a": 7.63, "c": 14.673}, "sites": [["Ca", "4d", 0, 0.5, 0.25], ["Ca", "8i", 0.1676, 0.1676, 0.101], ["Ca", "8i", 0.18, 0.18, 0.3904], ["Si", "4c", 0, 0.5, 0], ["Si", "8i", 0.1117, 0.1117, 0.7473], ["F", "2a", 0, 0, 0]], "relaxed_in": "r²SCAN", "starting_structure": "a calculated one from the Materials Project"}, "ground_state": {"method": "r²SCAN", "program": "dft", "energy_above_hull_meV_per_atom": 6, "magnetic_order": "ferromagnetic", "kind_of_order_is_decided_in_this_method": false}, "notes_on_the_results": {"notes": ["At Si1, Si2 and F, a coarser mesh of k-points may change the gradient by up to a quarter, or by 0.04 × 10²¹ V/m² where it is small.", "The remaining notes are on the crystal's structure and ground state.", "The magnetic order is undecided, since the lowest states are too close to rank with confidence. DFT often gives a metal weak moments that the real one lacks, so this one's may not be real."]}, "run_times": {"this_property": ["r²SCAN single point with electric field gradients, 2 runs (17 atoms, spin-polarised): 50 s (200 k-points) and 1.7 min (432 k-points) on 16 vCPUs (AMD EPYC)."]}}